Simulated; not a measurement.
{"material": "amorphous SiO₂/largely crystalline HfO₂ with an oxide layer of 75% Po and 25% Lu", "family": "dipole layers between amorphous silica and largely crystalline hafnia", "design": {"dopant": "Lu", "codopant": "Po", "share": 75}, "added_cations_1e14_per_cm2": {"Lu": 1.81, "Po": 5.44}, "method": "Learned potentials made this structure. NEP89 quenched the two films, and PET-MAD relaxed them, and then, with every mass set to 25 u, melted the middle of the stack at 5000 K, held it at 3200 K for 4.5 ps, cooled it to 1400 K in 9 ps and then to 100 K, and relaxed it. r²SCAN at 500 eV (PAW, Γ point, dipole correction) then relaxed it for up to 12 steps, towards 0.12 eV/Å. Atoms tagged 0 stayed where the potentials put them, and those tagged 2 moved as one body. The undoped stacks' and crystalline oxides' values were calculated beforehand in the DFT code, with the same PAW files. A threshold shift is the vacuum step of a blank, which is the same stack with a layer of HfO₂, less this stack's.", "check_against_measurements": "This method missed its check: for six elements, differences between mean shifts were 0.32 V off, where 0.25 was allowed and predicting no change gives 0.44. That supports a large change's direction, and not its size. The other quantities are unchecked. No measured shift was compared for Lu. No measured shift was compared for Po.", "limits": "There is no silicon channel, gate metal or fixed charge, and the layer was put at the interface by hand. The potentials have no explicit long-range electrostatics. PET-MAD's energies favour large dipoles more than r²SCAN's do, so it probably exaggerates differences between layers. The slab's free faces can set its gap. The melt's height is fixed by an assumed volume for each oxide, which the added thickness mostly repeats.", "note": "This is one small glass. Its step scatters from glass to glass by 0.6 to 1.2 V, depending on the layer, so only the mean of many is a prediction. A state's shares are as the DFT code divides it among the atoms, and another division would give other shares.", "zero_of_the_shifts": "The blank only adds HfO₂ to HfO₂, which should shift nothing, yet its vacuum step lies 0.26 ± 0.05 V from that of the stack with no layer, for an unknown cause. So the zero of these shifts is unsure by about that much, and those from the blank were mostly more negative than the measured ones.", "threshold_shift_of_all_cells_V": {"mean": -0.796, "standard_error": 0.071, "cells": 125, "mean_from_the_stack_with_no_layer": -0.527}, "r2SCAN": {"vacuum_step_hafnia_less_silica_eV": -0.977, "slab_gap_eV": 2.958, "highest_filled_state_shares": {"O": 0.95, "Si": 0.0, "Hf": 0.05, "Po": 0.0, "Lu": 0.0}, "lowest_empty_state_shares": {"O": 0.48, "Si": 0.02, "Hf": 0.04, "Po": 0.46, "Lu": 0.0}, "threshold_shift_V": 0.001, "largest_force_left_eV_per_angstrom": 0.85, "dopants": {"Lu": {"effective_coordination_number": 5.15, "oxygen_bond_angstrom": 2.181, "share_of_its_oxygens_on_Si": 0.33, "share_of_its_oxygens_on_Hf": 0.33}, "Po": {"effective_coordination_number": 3.39, "oxygen_bond_angstrom": 2.058, "share_of_its_oxygens_on_Si": 0.42, "share_of_its_oxygens_on_Hf": 0.32}}, "Si_O_Si_bridges": 42, "oxygens_on_one_Si": 12, "O_O_bonds": 0}, "structure_from_the_learned_potentials": {"cell_angstrom": [10.5, 10.5, 30.0], "elements": "O O O O O O Si O Si Si Si O O O O O Si Si Si O O O O O O Si Si Si O O O Si O O O O Si O O O O Si O O O O Si Si O O Si Si O O Si O O O O O Si Si Si Si O O O Si O O O Si O O Hf O O Hf O Hf O O O Hf O Hf O O O O Hf O Hf Hf Hf Hf O O O O O O Hf O O O Hf O Hf O O O O Hf O O Hf Hf O O O Hf O O Hf O Hf O O O Hf Hf O O O Hf Hf O O O O Hf O O Po Po O O O O O Po O O Lu O Po O O O Po O Lu Po O O O", "tags": "10111001101101000101001001100010000101111001000010001111001111100101010121112212222122111221211121121122211112112222121221122112211122122111222111111111111111111111111", "positions_angstrom": [[7.733, 2.498, 10.173], [5.072, 6.774, 6.727], [5.844, 4.421, 9.853], [7.829, 4.616, 11.684], [1.263, 9.611, 14.616], [7.881, 7.636, 6.39], [1.552, 8.604, 6.732], [7.086, 8.028, 11.139], [4.394, 5.239, 9.953], [4.148, 9.952, 6.565], [8.243, 0.224, 13.848], [1.072, 8.149, 12.264], [2.979, 3.093, 6.634], [5.209, 2.426, 14.507], [3.766, 5.393, 8.457], [9.77, 1.144, 8.822], [4.413, 2.364, 6.866], [8.226, 9.179, 11.051], [8.202, 1.289, 9.226], [4.533, 1.356, 17.214], [1.189, 4.68, 8.216], [5.832, 3.13, 6.558], [7.316, 9.959, 14.939], [2.469, 7.542, 7.597], [9.342, 5.638, 5.669], [0.606, 8.245, 10.716], [6.097, 8.83, 15.143], [9.357, 4.074, 6.116], [6.7, 7.83, 8.582], [0.802, 9.751, 7.596], [1.057, 6.872, 9.939], [0.252, 5.694, 9.077], [4.373, 0.968, 6.018], [9.897, 6.681, 8.077], [2.63, 5.498, 6.134], [9.864, 5.958, 12.68], [3.447, 0.871, 9.019], [5.851, 3.035, 12.035], [0.915, 9.738, 10.095], [4.906, 6.774, 10.357], [10.206, 3.396, 12.19], [7.42, 2.819, 6.838], [1.883, 1.278, 8.836], [5.256, 9.434, 10.224], [0.444, 3.66, 6.028], [4.423, 2.023, 8.454], [1.805, 4.212, 6.759], [0.62, 0.262, 8.835], [8.444, 9.838, 12.515], [3.784, 10.035, 8.158], [9.432, 7.019, 6.536], [6.34, 7.835, 7.004], [9.718, 0.652, 14.352], [9.871, 4.889, 10.135], [5.922, 7.981, 10.015], [9.48, 8.268, 10.676], [8.34, 2.939, 5.43], [7.462, 1.465, 7.771], [6.718, 5.002, 20.102], [3.628, 0.784, 10.627], [6.809, 3.634, 10.867], [9.457, 4.764, 11.701], [4.468, 10.152, 11.459], [3.541, 6.37, 7.182], [8.438, 3.956, 7.514], [7.896, 10.377, 9.994], [2.795, 9.296, 5.86], [0.889, 0.625, 14.349], [5.598, 9.187, 6.44], [6.414, 7.958, 16.493], [0.24, 7.899, 5.993], [5.946, 1.877, 13.152], [7.858, 2.975, 22.552], [1.439, 1.209, 12.931], [2.482, 6.512, 20.219], [9.157, 8.181, 20.969], [7.857, 9.976, 22.553], [4.019, 1.221, 23.05], [3.837, 6.451, 14.32], [1.354, 6.47, 24.145], [7.902, 1.223, 24.51], [10.386, 6.472, 22.751], [10.385, 2.972, 22.753], [7.912, 3.175, 20.432], [2.649, 4.721, 24.521], [1.354, 2.97, 24.145], [1.53, 8.26, 20.296], [3.775, 9.814, 18.94], [1.393, 1.634, 15.527], [7.901, 4.722, 24.508], [6.609, 2.97, 24.139], [3.673, 1.16, 20.905], [9.271, 4.721, 23.037], [2.204, 3.023, 20.498], [5.013, 4.51, 19.21], [8.079, 9.776, 20.303], [0.208, 1.221, 24.565], [5.633, 4.18, 17.26], [6.229, 10.231, 19.615], [5.462, 1.22, 24.57], [2.013, 4.017, 13.677], [0.369, 4.518, 16.494], [1.355, 9.97, 24.145], [0.207, 4.722, 24.567], [2.608, 6.474, 22.563], [6.209, 2.576, 19.488], [0.224, 4.866, 18.575], [6.95, 7.886, 19.733], [4.842, 1.101, 19.268], [10.384, 9.97, 22.754], [1.29, 6.993, 14.742], [6.376, 7.882, 13.804], [5.132, 9.97, 22.758], [6.608, 6.469, 24.138], [2.649, 1.224, 24.522], [5.461, 8.219, 24.57], [5.067, 8.298, 19.295], [9.272, 1.221, 23.038], [4.349, 6.437, 18.882], [2.606, 2.975, 22.562], [7.859, 6.474, 22.552], [8.228, 6.463, 20.353], [3.664, 9.058, 12.239], [2.649, 8.223, 24.519], [4.021, 8.22, 23.048], [9.1, 6.079, 18.593], [10.217, 1.346, 18.896], [5.461, 4.72, 24.57], [7.901, 8.222, 24.507], [3.784, 4.675, 20.874], [2.159, 10.106, 20.231], [2.533, 2.086, 17.203], [0.207, 8.219, 24.567], [5.132, 2.97, 22.758], [8.012, 3.846, 16.206], [6.608, 9.969, 24.14], [9.272, 8.22, 23.037], [9.012, 6.529, 15.353], [8.744, 1.257, 20.794], [4.067, 8.06, 20.926], [5.133, 6.47, 22.756], [4.019, 4.72, 23.049], [2.606, 9.977, 22.563], [3.432, 4.62, 11.05], [6.179, 2.477, 16.363], [7.494, 6.052, 16.509], [6.41, 5.245, 14.846], [7.518, 1.652, 13.552], [1.22, 4.795, 20.465], [3.124, 3.73, 16.477], [1.009, 1.338, 20.678], [5.533, 6.114, 13.298], [1.708, 6.14, 18.39], [5.413, 0.5, 12.507], [2.278, 5.187, 15.358], [9.105, 4.74, 21.018], [10.161, 7.645, 13.853], [4.603, 9.356, 15.141], [1.208, 2.978, 18.544], [1.563, 0.459, 18.406], [1.781, 3.055, 12.005], [9.237, 3.198, 19.005], [2.974, 8.502, 14.07], [9.8, 3.066, 15.532], [9.599, 1.688, 16.933], [9.245, 10.121, 18.826], [3.638, 2.892, 19.032]]}, "structure_after_r2SCAN": {"cell_angstrom": [10.5, 10.5, 30.0], "elements": "O O O O O O Si O Si Si Si O O O O O Si Si Si O O O O O O Si Si Si O O O Si O O O O Si O O O O Si O O O O Si Si O O Si Si O O Si O O O O O Si Si Si Si O O O Si O O O Si O O Hf O O Hf O Hf O O O Hf O Hf O O O O Hf O Hf Hf Hf Hf O O O O O O Hf O O O Hf O Hf O O O O Hf O O Hf Hf O O O Hf O O Hf O Hf O O O Hf Hf O O O Hf Hf O O O O Hf O O Po Po O O O O O Po O O Lu O Po O O O Po O Lu Po O O O", "tags": "10111001101101000101001001100010000101111001000010001111001111100101010121112212222122111221211121121122211112112222121221122112211122122111222111111111111111111111111", "positions_angstrom": [[7.832, 2.569, 10.106], [5.072, 6.774, 6.727], [5.869, 4.441, 9.766], [7.805, 4.646, 11.648], [1.395, 9.59, 14.5], [7.881, 7.636, 6.39], [1.552, 8.604, 6.732], [7.05, 8.042, 11.192], [4.413, 5.239, 9.949], [4.148, 9.952, 6.565], [8.258, 0.203, 13.897], [1.098, 8.143, 12.233], [2.979, 3.093, 6.634], [5.016, 2.349, 14.179], [3.766, 5.393, 8.457], [9.77, 1.144, 8.822], [4.413, 2.364, 6.866], [8.207, 9.185, 11.101], [8.202, 1.289, 9.226], [4.905, 1.316, 16.942], [1.189, 4.68, 8.216], [5.832, 3.13, 6.558], [7.369, 10.006, 15.065], [2.469, 7.542, 7.597], [9.342, 5.638, 5.669], [0.59, 8.246, 10.702], [6.177, 8.864, 15.397], [9.357, 4.074, 6.116], [6.7, 7.83, 8.582], [0.802, 9.751, 7.596], [1.046, 6.878, 9.928], [0.252, 5.694, 9.077], [4.373, 0.968, 6.018], [9.897, 6.681, 8.077], [2.63, 5.498, 6.134], [9.745, 6.074, 12.623], [3.447, 0.871, 9.019], [5.888, 2.938, 11.847], [0.913, 9.735, 10.088], [4.928, 6.756, 10.359], [10.217, 3.492, 12.261], [7.42, 2.819, 6.838], [1.883, 1.278, 8.836], [5.27, 9.407, 10.112], [0.444, 3.66, 6.028], [4.423, 2.023, 8.454], [1.805, 4.212, 6.759], [0.62, 0.262, 8.835], [8.415, 9.743, 12.606], [3.784, 10.035, 8.158], [9.432, 7.019, 6.536], [6.34, 7.835, 7.004], [9.784, 0.608, 14.276], [9.879, 4.891, 10.138], [5.934, 7.951, 10.014], [9.461, 8.298, 10.671], [8.34, 2.939, 5.43], [7.462, 1.465, 7.771], [7.062, 4.863, 20.023], [3.626, 0.721, 10.62], [6.845, 3.66, 10.769], [9.436, 4.806, 11.702], [4.501, 10.071, 11.375], [3.541, 6.37, 7.182], [8.438, 3.956, 7.514], [7.889, 10.426, 10.082], [2.795, 9.296, 5.86], [0.962, 0.593, 14.25], [5.598, 9.187, 6.44], [6.312, 8.305, 16.927], [0.24, 7.899, 5.993], [5.953, 1.794, 12.965], [8.242, 2.848, 22.317], [1.448, 1.263, 12.855], [2.897, 6.437, 19.998], [9.519, 8.032, 20.737], [8.242, 9.85, 22.318], [4.403, 1.095, 22.814], [4.094, 6.38, 14.574], [1.738, 6.344, 23.91], [8.286, 1.097, 24.274], [10.77, 6.346, 22.516], [10.769, 2.846, 22.518], [8.257, 3.041, 20.219], [3.033, 4.594, 24.286], [1.738, 2.844, 23.91], [1.822, 8.102, 19.952], [4.157, 9.78, 18.635], [1.49, 1.595, 15.436], [8.285, 4.596, 24.273], [6.993, 2.843, 23.904], [4.098, 1.071, 20.668], [9.656, 4.595, 22.802], [2.593, 2.834, 20.303], [5.363, 4.402, 19.104], [8.416, 9.638, 20.117], [0.592, 1.094, 24.33], [5.739, 4.408, 17.107], [6.602, 10.152, 19.398], [5.846, 1.093, 24.335], [1.904, 4.118, 13.899], [0.575, 4.363, 16.539], [1.739, 9.843, 23.91], [0.591, 4.596, 24.332], [2.992, 6.348, 22.328], [6.602, 2.526, 19.148], [0.465, 4.667, 18.633], [7.245, 7.787, 19.626], [5.245, 1.013, 19.009], [10.768, 9.844, 22.519], [1.5, 6.912, 14.664], [6.724, 7.622, 14.365], [5.516, 9.844, 22.522], [6.992, 6.343, 23.903], [3.033, 1.098, 24.287], [5.845, 8.093, 24.335], [5.472, 8.256, 18.879], [9.656, 1.095, 22.802], [4.692, 6.335, 18.761], [2.991, 2.849, 22.327], [8.243, 6.348, 22.317], [8.504, 6.367, 20.211], [3.783, 8.933, 12.184], [3.033, 8.097, 24.284], [4.405, 8.094, 22.813], [9.251, 5.912, 18.319], [10.565, 1.133, 18.734], [5.845, 4.594, 24.335], [8.285, 8.096, 24.272], [4.142, 4.532, 20.692], [2.613, 9.898, 20.023], [2.814, 1.964, 17.013], [0.591, 8.093, 24.332], [5.516, 2.844, 22.522], [8.356, 3.867, 16.507], [6.993, 9.843, 23.904], [9.656, 8.094, 22.802], [9.379, 6.448, 15.431], [9.115, 1.12, 20.569], [4.306, 8.07, 20.636], [5.517, 6.343, 22.521], [4.403, 4.594, 22.814], [2.991, 9.85, 22.328], [3.476, 4.62, 11.068], [6.084, 2.774, 15.942], [7.919, 5.877, 16.58], [6.761, 4.853, 14.738], [7.495, 1.61, 13.542], [1.636, 4.666, 20.32], [3.461, 3.538, 16.168], [1.422, 1.135, 20.483], [5.756, 6.055, 13.528], [2.075, 5.857, 18.103], [5.534, 0.372, 12.357], [2.427, 5.287, 15.812], [9.537, 4.658, 20.712], [10.346, 7.626, 13.888], [4.695, 9.307, 15.043], [1.546, 2.847, 18.387], [1.91, 0.317, 18.188], [1.816, 3.235, 12.198], [9.63, 3.03, 18.86], [3.094, 8.39, 14.027], [10.02, 2.975, 15.549], [9.769, 1.537, 16.842], [9.592, 9.923, 18.636], [3.986, 2.779, 18.788]]}, "run_times": ["melt and quench of 2 cells with the learned potential PET-MAD, 64 runs (167 atoms): 2,198 to 5,566 s each on 4 vCPUs (AMD EPYC, Intel Xeon).", "r²SCAN relaxation, 126 runs (167 atoms): 464 to 2,508 s each on 16 vCPUs (AMD EPYC, Intel Xeon).", "HSE06 single point, 4 runs (167 atoms): 649 to 1,400 s each on 16 vCPUs (AMD EPYC, Intel Xeon)."]}